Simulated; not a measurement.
{"formula": "PdPS4", "space_group": "P-1", "property": "relaxed structure and formation energy", "method": {"name": "r²SCAN+rVV10", "program": "dft", "known_error": "On crystals of molecules or chains in our tests, it missed measured formation enthalpies by 0.07 eV per atom and volumes by 3% on average. Its competing phases and elements may have used any of our builds. Put on one zero, their energies agreed within 0.13 meV per atom in nine of ten, but about one magnetic run in fifty ended in another state."}, "notes": ["The hull is built from a list of measured and predicted phases of these elements, in the same method. Most of those were relaxed by a learned potential and then loosely by DFT, which in a few left the potential's cell as it was.", "In our tests the cohesive energies of 22 transition metals missed by 0.4 eV per atom on average, and a compound carries its elements' errors in proportion.", "The states at the Fermi level are averaged over about 0.1 eV.", "A label such as Pd1 counts that element's sites, in the structure's order.", "Our list of phases has no other structure of this formula, so none was compared."], "caution": "Some of these results are doubtful; see the notes after them.", "values": {"formation_energy_eV_per_atom": -0.197, "energy_above_hull_meV_per_atom": 118, "cohesive_energy_eV_per_atom": 3.58, "band_gap_eV": 0.0, "states_at_fermi_level_per_eV_per_atom": 0.57, "unenhanced_sommerfeld_coefficient_mJ_per_K2_per_mol_of_atoms": 1.34, "density_g_per_cm3": 3.09, "volume_Å3_per_atom": 23.78, "magnetic_order": "none", "dimensions_of_bonding": 1, "is_polar": false, "nearest_neighbours_Å": {"P–S": 2.02, "Pd–S": 2.3}, "neighbours": {"Pd1 and Pd2": "4 S at 2.30 to 2.35 Å [PdS₄ square, angles 84 to 96°]", "P": "4 S at 2.02 to 2.06 Å", "S1, S2, S3 and S4": "1 P at 2.02 to 2.06 Å and 1 Pd at 2.30 to 2.35 Å (P–S–Pd 85 to 88°)"}, "lowest_mixture_of_other_formulas": [{"formula": "Pd3P2S8", "space_group": "P-3m1", "share_of_atoms": 0.722, "formation_energy_eV_per_atom": -0.377, "structure_is_from": "the Materials Project"}, {"formula": "P2S7", "space_group": "P-1", "share_of_atoms": 0.25, "formation_energy_eV_per_atom": -0.174, "structure_is_from": "the Materials Project"}, {"formula": "S", "share_of_atoms": 0.028}], "energy_above_that_mixture_meV_per_atom": 118}, "structure": {"cell": {"a": 6.247, "b": 6.041, "c": 7.657, "alpha": 94.43, "beta": 85.99, "gamma": 83.63}, "sites": [["Pd", "1a", 0, 0, 0], ["Pd", "1h", 0.5, 0.5, 0.5], ["P", "2i", 0.2178, 0.6747, 0.2217], ["S", "2i", 0.0585, 0.1082, 0.7203], ["S", "2i", 0.2306, 0.378, 0.3288], ["S", "2i", 0.2472, 0.676, -0.0435], ["S", "2i", 0.4644, 0.8091, 0.3426]], "relaxed_in": "r²SCAN+rVV10", "before_relaxation": {"source": "a calculated one from the Alexandria database", "space_group": "P-1", "cell": {"a": 6.481, "b": 6.505, "c": 8.634, "alpha": 86.71, "beta": 87.35, "gamma": 84.82}, "sites": [["Pd", "1a", 0, 0, 0], ["Pd", "1h", 0.5, 0.5, 0.5], ["P", "2i", 0.247, 0.7347, 0.2435], ["S", "2i", 0.0087, 0.0584, 0.7315], ["S", "2i", 0.2167, 0.4504, 0.3518], ["S", "2i", 0.2796, 0.7443, 0.0074], ["S", "2i", 0.4989, 0.8144, 0.3556]]}}, "notes_on_the_results": {"notes": ["DFT reaches this structure both by itself and after a learned potential has taken the relaxation's first steps. No distortion of lower symmetry was looked for, except any that an order of spins or orbitals brings, so the crystal may be unstable against one.", "The crystal's relaxation moved far from the starting structure.", "Through its 4 S, each Pd shares edges with 2 P. Through its 4 S, P shares edges with 2 Pd.", "The strongest bonds, judged by their lengths, form chains, and the shortest contact between those is S–S at 3.09 Å.", "The formation energy is relative to fcc Pd (ferromagnetic in r²SCAN+rVV10, unlike the real metal; the moments lower that metal by about 10 meV per Pd atom), black P (measured enthalpies usually start from red P or else from white P, which lies higher) and orthorhombic S₈.", "No lower state came from starting with parallel or opposed spins."]}, "run_times": {"relaxation_and_ground_state": ["The learned potential PET-MAD, first guess at the structure, which DFT may not use (12 atoms): 16 s on 4 vCPUs (Intel Xeon).", "r²SCAN+rVV10 single point, 14 runs: from 6 s (12 atoms, 24 k-points, spin-polarised) to 24 s (24 atoms, 60 k-points, spin-polarised, light settings) on 16 vCPUs (AMD EPYC), summing to 2.9 min.", "r²SCAN+rVV10 relaxation, 6 runs (12 atoms): from 13 s (60 k-points, 6 steps) to 65 s (140 k-points, spin-polarised, 11 steps) on 16 vCPUs (AMD EPYC), summing to 3.2 min.", "r²SCAN+rVV10 single point with band energies (12 atoms, 180 k-points, bands at 388 k-points): 21 s on 16 vCPUs (AMD EPYC).", "Together these used 1.7 vCPU-hours."]}}